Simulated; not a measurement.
{"formula": "C6H7NO3", "space_group": "P2_1/m", "property": "relaxed structure and formation energy", "method": {"name": "r²SCAN+rVV10", "program": "dft", "known_error": "On molecular and organic crystals with hydrogen in our tests, none with a Hubbard U, it put 14 formation energies 0.1 eV per atom below their measured enthalpies, and made volumes 5% too small, on average. Its competing phases and elements may have used any of our builds. Put on one zero, their energies agreed within 0.13 meV per atom in nine of ten, but about one magnetic run in fifty ended in another state."}, "notes": ["The hull is built from a list of measured and predicted phases of these elements, in the same method. Most of those were relaxed by a learned potential and then loosely by DFT, which in a few left the potential's cell as it was.", "The formation energy leaves out zero-point energy, which matters with so much hydrogen.", "The cohesive energy is relative to free atoms, and not to free molecules.", "An organic compound can lie far above the hull and still keep, since its bonds change only over high barriers.", "The groups are judged by their atoms' distances, and leave out bonds to metals.", "A label such as C1 counts that element's sites, in the structure's order.", "The formation energy is relative to graphite, H₂ molecules, O₂ molecules and N₂ molecules.", "In a crystal of molecules, the gap in r²SCAN+rVV10 was typically 35 to 45% narrower than by G₀W₀ in our tests."], "values": {"formation_energy_eV_per_atom": -0.298, "energy_above_hull_meV_per_atom": 318, "cohesive_energy_eV_per_atom": 4.77, "band_gap_eV": 3.39, "gap_is_direct": false, "least_direct_gap_eV": 3.58, "density_g_per_cm3": 1.55, "volume_Å3_per_atom": 8.89, "magnetic_order": "none", "covalent_groups_of_non_metals_per_formula_unit": {"C6H7NO3": 1}, "dimensions_of_bonding": 0, "is_polar": false, "nearest_neighbours_Å": {"C–H": 1.08, "C–O": 1.22, "C–N": 1.32}, "neighbours": {"C1": "2 O at 1.22 and 1.33 Å (125° apart) and 1 C at 1.47 Å", "C2": "1 O at 1.34 Å and 2 C at 1.36 and 1.47 Å", "C3": "1 N at 1.32 Å and 2 C at 1.42 and 1.48 Å", "C4": "1 H at 1.08 Å and 2 C at 1.36 and 1.42 Å (C–C–C 104°)", "C5": "3 H at 1.09 Å and 1 C at 1.48 Å", "C6": "3 H (1 at 1.08 and 2 at 1.09 Å) and 1 O at 1.45 Å", "H1, H2, H3, H4 and H5": "1 C at 1.08 to 1.09 Å", "O1": "1 C at 1.22 Å", "O2": "2 C at 1.33 and 1.45 Å (115° apart)", "O3": "1 C at 1.34 Å and 1 N at 1.40 Å (C–O–N 108°)", "N": "1 C at 1.32 Å and 1 O at 1.40 Å (C–N–O 106°)"}, "lowest_mixture_of_other_formulas": [{"formula": "(NH4)2CO3·H2O", "space_group": "Pnma", "share_of_atoms": 0.5, "formation_energy_eV_per_atom": -0.855, "structure_is_from": "OQMD"}, {"formula": "C", "share_of_atoms": 0.324}, {"formula": "H2O", "space_group": "R-3", "share_of_atoms": 0.176, "formation_energy_eV_per_atom": -1.067, "structure_is_from": "the Materials Project"}], "energy_above_that_mixture_meV_per_atom": 318}, "measured": ["Measured at 200 K: a = 5.809 Å, b = 6.324 Å, c = 8.839 Å and β = 92.43° (Lee et al., Journal of the Chemical Society Perkin Transactions 2, 2002; COD 7204514). The relaxed volume is 6.8% smaller. In the measured cell, the relaxed fractional coordinates put every atom but H within 0.07 Å of its measured place, and every H within 0.24 Å. A measured place of H is often rough, above all where it was found with X-rays, which hardly see H and put it too near the atom that it is bonded to.", "Measured: volume 9.54 Å³/atom (200 K, diffraction)."], "structure": {"cell": {"a": 5.76, "b": 6.021, "c": 8.725, "beta": 92.22}, "sites": [["C", "2e", 0.0572, 0.25, 0.254], ["C", "2e", 0.1182, 0.25, 0.0924], ["C", "2e", 0.2747, 0.25, 0.8682], ["C", "2e", 0.3294, 0.25, 0.0281], ["C", "2e", 0.435, 0.25, 0.7392], ["C", "2e", 0.763, 0.25, 0.4314], ["H", "2e", 0.3362, 0.25, 0.6303], ["H", "2e", 0.4989, 0.25, 0.0852], ["H", "2e", 0.5749, 0.25, 0.4248], ["H", "4f", 0.17, 0.6019, 0.5105], ["H", "4f", 0.452, 0.6042, 0.2551], ["O", "2e", 0.2042, 0.25, 0.3578], ["O", "2e", 0.8299, 0.25, 0.273], ["O", "2e", 0.947, 0.25, 0.9832], ["N", "2e", 0.0483, 0.25, 0.8402]], "relaxed_in": "r²SCAN+rVV10", "before_relaxation": {"source": "a measured one from the Crystallography Open Database", "space_group": "P2_1/m", "cell": {"a": 5.809, "b": 6.324, "c": 8.839, "beta": 92.43}, "sites": [["C", "2e", 0.0639, 0.25, 0.2563], ["C", "2e", 0.1221, 0.25, 0.095], ["C", "2e", 0.2726, 0.25, 0.8728], ["C", "2e", 0.3283, 0.25, 0.0308], ["C", "2e", 0.4321, 0.25, 0.7459], ["C", "2e", 0.773, 0.25, 0.4333], ["H", "2e", 0.359, 0.25, 0.652], ["H", "2e", 0.485, 0.25, 0.083], ["H", "2e", 0.615, 0.25, 0.43], ["H", "4f", 0.17, 0.626, 0.516], ["H", "4f", 0.467, 0.624, 0.25], ["O", "2e", 0.2107, 0.25, 0.3564], ["O", "2e", 0.8395, 0.25, 0.2759], ["O", "2e", 0.9487, 0.25, 0.9885], ["N", "2e", 0.0495, 0.25, 0.8455]]}}, "notes_on_the_results": {"notes": ["DFT reaches this structure both by itself and after a learned potential has taken the relaxation's first steps. No distortion of lower symmetry was looked for, except any that an order of spins or orbitals brings, so the crystal may be unstable against one.", "Its volume ends 7% smaller than in the measured structure from which it began. The calculation leaves out thermal and zero-point expansion.", "The strongest bonds, judged by their lengths, form separate C₆H₇O₃N groups, and the shortest contact between those is H–O at 2.19 Å. Between atoms other than H it is O–O at 3.08 Å.", "Another structure of this formula, a measured one (COD 7204513) in space group P2_1/c, made of separate C₆H₇O₃N molecules whose atoms are bonded differently, lies 1 meV per atom above the crystal, which counts as a tie, and its volume is about 6% larger.", "The relaxed crystal is itself among the listed phases, and the Materials Project or the COD lists a sample in its space group.", "No moments survive from a start with parallel spins.", "The band gap is indirect, from the zone-boundary point k = (0.5, 0, 0) to the zone-boundary point k = (0, 0, 0.5). The least direct gap lies at a point near k = (0.29, 0, −0.44). Here k is in the reciprocal axes of the conventional cell."]}, "run_times": {"relaxation_and_ground_state": ["The learned potential PET-MAD, first guess at the structure, which DFT may not use (34 atoms): 20 s on 4 vCPUs (AMD EPYC).", "r²SCAN+rVV10 single point, 2 runs (34 atoms, 36 k-points, spin-polarised): 7 to 9 s each on 16 vCPUs (AMD EPYC).", "r²SCAN+rVV10 relaxation, 4 runs (34 atoms): from 6 s (24 k-points, 3 steps) to 18 s (36 k-points, 13 steps) on 16 vCPUs (AMD EPYC), summing to 43 s.", "r²SCAN+rVV10 single point with band energies, 3 runs (34 atoms, 36 k-points): from 7 s (bands at 30 k-points) to 10 s (bands at 98 k-points) on 16 vCPUs (AMD EPYC), summing to 24 s.", "Together these used 23 vCPU-minutes."]}}